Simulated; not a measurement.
{"formula": "TiNiSn", "space_group": "F-43m", "property": "sound speeds, the Debye temperature, and rough estimates of the thermal conductivity", "method": {"name": "Christoffel's equation for sound, starting from the crystal as relaxed in PBEsol", "program": "dft", "run_in": "PBEsol", "by_quantity": ["Debye temperature, longitudinal speed of sound, transverse speed of sound: PBEsol, from the elastic constants"], "in_general": "The elastic constants, from strained cells in the ground state's own method, give the speeds and the Debye temperature. Cahill's model gives the conductivity of a glass, and Slack's formula a rough one for the crystal, with no scattering calculated and the anharmonicity guessed from Poisson's ratio. In our test on 51 measured crystals, with r²SCAN's elastic constants, Slack's was typically off by a factor of 2.6, either way. The ground state's own program gives the stresses. Our own scripts fit the elastic constants to them, and apply the published formulas."}, "values": {"longitudinal_sound_speed_of_a_polycrystal_in_km/s": 5.68, "shear_sound_speed_of_a_polycrystal_in_km/s": 3.17, "Debye_mean_of_the_sound_speeds_in_km/s": 3.53, "highest_sound_speed_in_any_direction_in_km/s": 5.77, "lowest_sound_speed_in_any_direction_in_km/s": 3.1, "acoustic_impedance_of_a_polycrystal_in_MRayl": 42.0, "Debye_temperature_from_the_elastic_constants_in_K": 410, "least_lattice_thermal_conductivity_at_300_K_by_Cahill's_model_in_W/(m_K)": 0.9, "lattice_thermal_conductivity_at_300_K_by_Slack's_formula_in_W/(m_K)": 25.8}, "structure": {"cell": {"a": 5.87}, "sites": [["Ti", "4a", 0, 0, 0], ["Ni", "4c", 0.25, 0.25, 0.25], ["Sn", "4b", 0.5, 0.5, 0.5]], "relaxed_in": "PBEsol", "starting_structure": "a calculated one from the Materials Project"}, "notes_on_the_results": {"notes": ["Sound, from the elastic constants by the DFT code's PBEsol: in a polycrystal 5.68 km/s lengthwise and 3.17 in shear, from a bulk modulus of 139 GPa, a shear modulus of 74.5 GPa and a density of 7.40 g/cm³. Its acoustic impedance is 42.0 MRayl.", "The three waves' speeds in km/s are 5.77, 3.10 and 3.10 along a. Over all directions they range from 3.10 to 5.77.", "Debye temperature: 410 K, from a mean speed of 3.53 km/s, which is over the single crystal's directions and weights the slowest waves most.", "Cahill's model gives 0.90 W/(m K) at 300 K for the conductivity that its lattice would have as a glass, which is roughly the least that it could have.", "Slack's formula gives 26 W/(m K) at 300 K, for 3 atoms in the primitive cell and a Grüneisen parameter of 1.62, which is only guessed from Poisson's ratio, 0.27. No scattering of phonons was calculated."]}, "run_times": {"this_calculation": ["PBEsol relaxation in a fixed cell for the elastic constants, 2 runs (3 atoms, 18×18×18 k-mesh, 4 steps): 19 to 21 s each on 16 vCPUs (AMD EPYC)."]}}